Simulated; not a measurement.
{"material": "amorphous Si₅₃Ca₄₇ oxide", "family": "silicate glasses and oxynitrides", "design": {"base": "Si", "second": "Ca", "second_percent": 47, "third": null, "third_percent": 0, "fourth": null, "fourth_percent": 0, "nitrogen": 0}, "nominal_atomic_percent": {"Ca": 18.58, "O": 60.47, "Si": 20.95}, "method": "One cell of this glass, which learned potentials quenched from the melt and DFT then relaxed. One cell's values scatter about the glass's. Springs kept the hot anions from pairing. So fast a quench leaves more disorder than a real glass has, and the composition may really crystallise or unmix. VASP then calculated the cells in r²SCAN+rVV10 at one k-point, without spin. A cell counts as relaxed if no force is over 0.15 eV/Å. A learned potential proposes how the ions follow a strain or a field, and directions in which it slides are pinned. That can leave one cell's modulus a fifth too high. The moduli are Voigt's averages, an upper bound. Neighbours are counted within 1.32 times the cation's usual distance to its three nearest anions, and their means are over the cations. The mean bond length averages each kind of bond's median. The formation energy is from the elements' crystals and molecules, whose runs had their own cutoff and k-meshes, with no correction. The electrons' responses are plain r²SCAN's. The spectrum is of independent electrons on a finer mesh, with the empty bands raised by HSE06's shift. Tauc's line is fitted where α is 30,000 to 200,000 per cm, and no gap is given where it ends well below the cells' lowest transitions. The index is at 633 nm, from ε∞ in a finite field, with that spectrum's dispersion.", "check_against_measurements": {"summary": "Against measurements on dense films and bulk glasses of oxides and oxynitrides, this method's mean error, and its root-mean-square error in a change, were: density 1% low and 5% (45 cases); Young's modulus 18% low and 21% (29 cases); index 1% high and 3% (34 cases); dielectric constant κ 3% low and 37% (76 cases); Tauc gap 13% low and 23% (31 cases, and 1 with no value). Over amorphous materials of all sorts, they were 1% high and 2% for 50 bond lengths, and 1% high and 13% for 53 coordination numbers. No formation energy or thermal conductivity was compared.", "properties": {"density": {"bar": "met", "least_change_taken_as_resolved": "12%"}, "Young's modulus": {"bar": "missed, with an error in a change of 21% (23% among films), against a bar of 11% and 64% for predicting no change", "least_change_taken_as_resolved": "26%"}, "refractive index": {"bar": "missed, with an error in a change of 4.1% among films, against a bar of 3.5% and 19% for predicting no change", "least_change_taken_as_resolved": "7%"}, "dielectric constant κ": {"bar": "missed, with an error in a change of 37% (45% among films), against a bar of 15% and 90% for predicting no change", "least_change_taken_as_resolved": "57%"}, "Tauc gap": {"bar": "missed, with an error in a change of 23%, against a bar of 9% and 39% for predicting no change", "least_change_taken_as_resolved": "26%"}, "mean bond length": {"bar": "missed, with an error in a change of 2.7% among films, against a bar of 2% and 22% for predicting no change", "least_change_taken_as_resolved": "4%"}, "mean coordination number": {"bar": "missed, with an error in a change of 13% (15% among films), against a bar of 10% and 69% for predicting no change", "least_change_taken_as_resolved": "17%"}}}, "atoms_in_the_cell": {"Ca": 19, "O": 61, "Si": 21}, "density_g_per_cm3": 2.766, "youngs_modulus_gpa": 71.981, "mean_coordination": 5.125, "mean_bond_length_angstrom": 2.078, "formation_energy_ev_per_atom": -3.209, "bulk_modulus_gpa": 59.93, "shear_modulus_gpa": 27.689, "failures": [], "structure_from_the_learned_potential": {"cubic_cell_side_angstrom": 11.187, "positions_angstrom": {"Ca": [[9.098, 7.242, 10.3], [3.927, 5.294, 8.323], [6.362, 0.934, 1.407], [4.787, 7.041, 10.989], [7.441, 4.069, 2.368], [0.341, 3.454, 3.489], [0.92, 8.533, 4.367], [7.528, 3.7, 7.422], [1.677, 8.946, 10.946], [8.654, 2.57, 10.65], [1.543, 10.913, 6.937], [9.373, 9.201, 7.32], [4.041, 9.129, 8.179], [7.297, 6.769, 6.17], [6.617, 0.33, 9.129], [0.184, 5.422, 6.627], [7.49, 7.331, 2.042], [4.009, 2.717, 10.874], [0.893, 1.24, 0.757]], "O": [[6.401, 9.551, 8.359], [3.839, 8.934, 3.66], [6.608, 3.006, 0.315], [7.431, 2.253, 5.479], [10.117, 9.96, 3.192], [4.835, 10.321, 1.608], [9.395, 9.456, 9.627], [10.591, 10.386, 0.634], [2.751, 2.843, 4.009], [6.614, 10.975, 5.429], [10.749, 3.329, 10.486], [0.096, 8.024, 6.57], [10.357, 0.762, 9.927], [8.102, 0.247, 11.042], [10.745, 5.639, 4.371], [3.653, 0.158, 8.136], [3.413, 4.357, 6.028], [2.86, 1.826, 6.466], [5.559, 8.558, 5.655], [8.002, 7.442, 8.17], [1.264, 4.619, 9.054], [4.976, 4.809, 10.378], [8.005, 5.841, 3.868], [0.145, 7.046, 8.995], [5.292, 7.201, 8.564], [9.555, 0.871, 4.715], [4.999, 4.203, 3.885], [1.903, 2.226, 10.129], [4.465, 2.367, 1.954], [11.108, 5.772, 11.125], [2.899, 8.795, 6.003], [2.403, 6.666, 10.437], [9.468, 4.08, 1.336], [8.974, 5.131, 6.259], [2.149, 6.593, 7.474], [8.126, 8.776, 5.42], [0.785, 8.578, 1.97], [1.678, 9.145, 8.519], [8.558, 1.765, 8.358], [0.73, 10.707, 4.86], [0.12, 1.242, 2.86], [5.568, 1.57, 7.05], [9.252, 3.507, 4.174], [2.525, 10.993, 0.462], [7.726, 1.825, 2.919], [0.917, 3.527, 5.703], [5.25, 7.641, 1.87], [4.149, 6.571, 4.869], [6.483, 9.356, 3.346], [4.998, 0.575, 10.724], [7.58, 4.398, 9.554], [9.368, 8.164, 1.279], [0.014, 2.434, 8.146], [3.971, 9.188, 10.533], [5.841, 5.048, 6.332], [5.029, 1.626, 4.425], [6.973, 5.558, 0.758], [10.474, 0.006, 7.384], [4.114, 2.928, 8.586], [0.986, 3.755, 1.412], [6.923, 7.922, 10.52]], "Si": [[6.113, 1.291, 5.552], [6.671, 8.046, 8.931], [8.543, 2.026, 4.262], [2.424, 3.125, 5.602], [6.521, 4.509, 10.787], [10.496, 9.171, 1.795], [9.247, 5.14, 4.641], [10.793, 0.13, 3.893], [0.793, 3.078, 9.426], [1.149, 7.81, 7.795], [4.05, 8.193, 5.102], [1.047, 6.022, 9.938], [4.039, 10.595, 0.134], [5.037, 9.031, 2.56], [10.092, 1.208, 8.328], [4.669, 5.072, 5.248], [3.987, 1.638, 7.68], [10.885, 4.295, 0.655], [6.783, 9.45, 4.962], [4.298, 2.741, 3.46], [9.492, 10.692, 10.612]]}}, "structure_relaxed_by_dft": {"cubic_cell_side_angstrom": 11.179, "positions_angstrom": {"Ca": [[9.082, 7.215, 10.292], [3.939, 5.289, 8.318], [6.372, 0.924, 1.399], [4.778, 7.032, 10.992], [7.439, 4.065, 2.367], [0.338, 3.469, 3.463], [0.923, 8.53, 4.348], [7.534, 3.704, 7.423], [1.667, 8.942, 10.925], [8.657, 2.562, 10.639], [1.546, 10.896, 6.925], [9.378, 9.181, 7.325], [4.038, 9.121, 8.187], [7.3, 6.766, 6.174], [6.595, 0.34, 9.114], [0.186, 5.418, 6.613], [7.483, 7.326, 2.042], [4.006, 2.728, 10.875], [0.877, 1.221, 0.751]], "O": [[6.398, 9.546, 8.36], [3.84, 8.934, 3.671], [6.619, 3.0, 0.306], [7.425, 2.264, 5.484], [10.1, 9.954, 3.186], [4.822, 10.325, 1.611], [9.393, 9.433, 9.623], [10.576, 10.382, 0.634], [2.746, 2.828, 3.999], [6.611, 10.97, 5.453], [10.741, 3.332, 10.467], [0.105, 8.022, 6.55], [10.339, 0.763, 9.916], [8.085, 0.239, 11.029], [10.742, 5.644, 4.357], [3.654, 0.154, 8.14], [3.407, 4.34, 6.02], [2.843, 1.821, 6.47], [5.567, 8.542, 5.648], [7.998, 7.428, 8.175], [1.262, 4.613, 9.037], [4.985, 4.808, 10.375], [7.99, 5.839, 3.87], [0.151, 7.048, 8.979], [5.286, 7.195, 8.566], [9.536, 0.866, 4.724], [4.995, 4.193, 3.885], [1.901, 2.214, 10.12], [4.48, 2.358, 1.948], [11.103, 5.769, 11.103], [2.899, 8.793, 6.02], [2.412, 6.663, 10.422], [9.481, 4.068, 1.352], [8.98, 5.13, 6.259], [2.156, 6.584, 7.47], [8.134, 8.769, 5.422], [0.783, 8.569, 1.962], [1.676, 9.144, 8.514], [8.549, 1.763, 8.343], [0.73, 10.701, 4.846], [0.084, 1.256, 2.847], [5.552, 1.589, 7.052], [9.246, 3.509, 4.167], [2.506, 10.976, 0.459], [7.708, 1.821, 2.922], [0.9, 3.519, 5.687], [5.248, 7.645, 1.877], [4.136, 6.563, 4.869], [6.477, 9.38, 3.35], [4.986, 0.58, 10.716], [7.598, 4.403, 9.546], [9.357, 8.152, 1.27], [0.018, 2.425, 8.129], [3.964, 9.178, 10.532], [5.838, 5.046, 6.335], [5.022, 1.616, 4.43], [6.988, 5.554, 0.76], [10.469, 11.167, 7.377], [4.089, 2.939, 8.586], [1.01, 3.754, 1.391], [6.918, 7.918, 10.527]], "Si": [[6.11, 1.298, 5.56], [6.667, 8.039, 8.934], [8.534, 2.03, 4.264], [2.411, 3.114, 5.592], [6.533, 4.508, 10.777], [10.481, 9.164, 1.79], [9.242, 5.14, 4.636], [10.774, 0.136, 3.89], [0.796, 3.071, 9.409], [1.157, 7.81, 7.776], [4.048, 8.185, 5.112], [1.054, 6.02, 9.918], [4.027, 10.592, 0.138], [5.032, 9.04, 2.567], [10.082, 1.202, 8.309], [4.665, 5.066, 5.249], [3.973, 1.641, 7.684], [10.888, 4.295, 0.647], [6.788, 9.451, 4.969], [4.298, 2.729, 3.456], [9.477, 10.678, 10.601]]}}, "run_times": ["melt and quench on the learned potential PET-MAD-S 1.6 (with VASP's single points, to correct its pressure), 6 runs (99 to 101 atoms): 5,207 to 7,262 s each on 4 vCPUs (AMD EPYC).", "r²SCAN+rVV10 relaxation in VASP, 6 runs (99 to 101 atoms): 262 to 1,093 s each on 16 vCPUs (AMD EPYC).", "r²SCAN response to a field in VASP, 4 runs (99 to 101 atoms): 1,395 to 2,798 s each on 16 vCPUs (AMD EPYC).", "r²SCAN+rVV10 force constants in VASP, 4 runs (99 to 101 atoms): 494 to 782 s each on 16 vCPUs (AMD EPYC, Intel Xeon).", "r²SCAN+rVV10 elastic constants in VASP, 5 runs (99 to 101 atoms): 779 to 1,155 s each on 16 vCPUs (AMD EPYC).", "HSE06 levels in VASP, 4 runs (99 to 101 atoms): 169 to 306 s each on 16 vCPUs (AMD EPYC).", "r²SCAN optical spectrum in VASP, 4 runs (99 to 101 atoms): 481 to 893 s each on 16 vCPUs (AMD EPYC, Intel Xeon).", "r²SCAN+rVV10 elastic constants in VASP, with no result: 1,028 s on 16 vCPUs (AMD EPYC)."]}